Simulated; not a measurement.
{"formula": "Ba12Pd5In", "space_group": "Immm", "property": "electric field gradients and quadrupole couplings", "method": {"name": "r²SCAN", "program": "our DFT code", "known_error": "These runs use our DFT code's usual PAW data, as the ground state did."}, "notes": ["The gradients are for atoms at rest. Vzz is the tensor's principal value of largest size. A coupling is the size of eQVzz/h, for the isotope's tabulated quadrupole moment Q (Stone, IAEA, INDC(NDS)-0833, 2021). A site's number counts its element's sites in the structure's order.", "Spin–orbit coupling is left out, which can move the gradients at and beside In. In our tests it moved some heavy elements' by next to nothing, and Bi's in Bi₂Se₃ by over half.", "The remaining notes are on the crystal's structure and ground state.", "r²SCAN can give a metal moments that are too large, or that the real one lacks, and can choose the wrong order."], "caution": "Some of these results are doubtful; see the notes after them.", "values": {"sites": {"Ba1": {"Vzz_1e21_V_per_m2": -7.57, "asymmetry": 0.81, "isotope": "137Ba", "quadrupole_coupling_size_MHz": 43.2, "highest_NQR_line_MHz": 23.9}, "Ba2": {"Vzz_1e21_V_per_m2": -6.67, "asymmetry": 0.76, "isotope": "137Ba", "quadrupole_coupling_size_MHz": 38.0, "highest_NQR_line_MHz": 20.8}, "Ba3": {"Vzz_1e21_V_per_m2": 5.94, "asymmetry": 0.31, "isotope": "137Ba", "quadrupole_coupling_size_MHz": 33.9, "highest_NQR_line_MHz": 17.2}, "Pd1": {"Vzz_1e21_V_per_m2": -16.1, "asymmetry": 0.17, "isotope": "105Pd", "quadrupole_coupling_size_MHz": 257, "highest_NQR_line_MHz": 76.8}, "Pd2": {"Vzz_1e21_V_per_m2": -8.08, "asymmetry": 0.84, "isotope": "105Pd", "quadrupole_coupling_size_MHz": 129, "highest_NQR_line_MHz": 35.0}, "Pd3": {"Vzz_1e21_V_per_m2": 6.95, "asymmetry": 0.89, "isotope": "105Pd", "quadrupole_coupling_size_MHz": 111, "highest_NQR_line_MHz": 29.9}, "In": {"Vzz_1e21_V_per_m2": -0.83, "asymmetry": 0.95, "isotope": "115In", "quadrupole_coupling_size_MHz": 15.5, "highest_NQR_line_MHz": 2.38}}}, "structure": {"cell": {"a": 11.035, "b": 11.407, "c": 11.704}, "sites": [["Ba", "8l", 0, 0.1818, 0.1979], ["Ba", "8m", 0.3115, 0, 0.3271], ["Ba", "8n", 0.3099, 0.1834, 0], ["Pd", "2a", 0, 0, 0], ["Pd", "4g", 0, 0.3745, 0], ["Pd", "4j", 0.5, 0, 0.1191], ["In", "2c", 0.5, 0.5, 0]], "relaxed_in": "r²SCAN", "starting_structure": "a calculated one from the Alexandria database"}, "ground_state": {"method": "r²SCAN", "program": "our DFT code", "energy_above_hull_meV_per_atom": 44, "magnetic_order": "ferromagnetic"}, "notes_on_the_results": {"notes": ["At In, a coarser mesh of k-points changes the gradient by 8%.", "The gradient at Pd1, Pd2 and Pd3 is what is left of large parts that cancel. In our repeats of gradients over 0.3 × 10²¹ V/m² that passed our other checks, our DFT code's and VASP's sizes differed by over a quarter at 3 of 36 sites of Pd.", "At Ba1, Ba2, Ba3, Pd1, Pd2 and Pd3, a coarser mesh of k-points may change the gradient by up to a quarter, or by 0.04 × 10²¹ V/m² where it is small.", "The gradients are those of the magnetic state, whose order, uneven filling of the orbitals or slight distortion can give a site a gradient or an asymmetry that the structure's symmetry forbids. Where it makes a site's atoms differ, the largest is given. Vzz runs from −7.57 to −7.22 at Ba1, from −6.67 to −6.43 at Ba2, from +5.50 to +5.94 at Ba3 and from −16.1 to −15.1 at Pd1. An NQR line leaves out the hyperfine field of that order, which would split it.", "Where the asymmetry is near 1, Vzz's sign and axis say little.", "The remaining notes are on the crystal's structure and ground state.", "In its magnetic order, a distortion shifts atoms by up to 0.03 Å, which is averaged out in the structure that is given."]}, "run_times": {"this_property": ["Our DFT code, r²SCAN single point with electric field gradients (36 atoms, 96 k-points, spin-polarised): 13 min on 16 vCPUs (Intel Xeon).", "Our DFT code, r²SCAN single point with electric field gradients on a coarser k-mesh as a check (36 atoms, 48 k-points, spin-polarised): 12 min on 16 vCPUs (Intel Xeon).", "Together these used 6.6 vCPU-hours."]}}